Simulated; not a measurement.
{"step": "Al(acac)(CH3)* → Al(acac)* + CH3*", "covered_by": "O*, 16 in the cell, or 10.9 a nm²", "abbreviations": {"acac": "acetylacetonate, C5H7O2"}, "face": "θ-CuAl₂(001)", "about": "Part of a network of reactions for the thermal atomic layer deposition of CuAl2 on itself. The slab was cut from the crystal at rev-vdW-DF2's lattice (a = 6.044, c = 4.870 Å), and is 7.1 Å thick, with its lowest 55% of atoms held and Al outermost. In rev-vdW-DF2 it had the lowest surface energy of 29 endings of 9 low-index faces that aren't polar, each in its smallest cell, at chemical potentials midway between those of the film's equilibria with its two neighbouring solids. In rev-vdW-DF2's tests of this slab with Cl, CO and an adatom, a finer k-mesh than the energies' moved an energy of adsorption by up to 0.07 eV (5.8%), a wider cell (where the site was the same) by 0.02 eV (1.8%), and more held layers by 0.10 eV (8.0%), where the percentages are of those energies' mean size. The film is taken to be this form of the crystal, though it may grow in another, or be amorphous.", "method": "Plane-wave PAW DFT in our DFT code. rev-vdW-DF2 made the structures and vibrations, from starts that learned potentials proposed, and r²SCAN+rVV10, optB88-vdW and RPBE are single points on those structures. optB88-vdW is close kin to rev-vdW-DF2, so their agreement shows little. RPBE has no dispersion, so it binds large fragments too weakly, to the slab and to each other. A star marks what is adsorbed. Energies are electronic, with no zero-point energy unless they say so. PET-MAD ran with D3 dispersion. The slab is Al64Cu24, with its lowest 48 atoms held, in a cell of 1.46 nm² by 25 Å, with a dipole correction. Its k-mesh is 3×3 for structures and 3×3 for energies, which are extrapolated from a Gaussian smearing of 0.2 eV. Each energy had a search for lower electronic states. rev-vdW-DF2's also tested for a magnet, and the other methods have spin only where it found one. In a bond or a structure the slab's atoms are marked (s) and the layer's (l), and z is from the slab's highest atom under the layer alone. Atoms count as bonded within 1.22 times the sum of their covalent radii plus 0.1 Å, and hollows of different stacking aren't told apart. Wavenumbers are with the slab held still, so by the reduced mass the stretch of a bond to one of its atoms is too low, by up to about half where that atom is much the lighter. The layer is held still too, so the stretch of a heavy atom's bond to one of its light atoms can be several times too low. The layer's copies are spectators, and whatever the equation names is added to them. Every structure has that same count, which stay whole on the slab but are arranged anew, and its energy is taken against the layer alone, as its own search arranged it, which needn't be the lowest way. What is added can squeeze the spectators into the rest of a small cell, which can cost more than on a wide face at this coverage. Only a metal atom that is added, bare or in a complex, may bond to spectators, and not if one of its ligands is their like. Any other bond to one counts as another species, and so as another step. Whether such a layer would form, or last at a process's temperature, isn't tested here. Each reactant and product is at its lowest found, in a cell of its own with the whole layer.", "the_layer_alone_in_rev-vdW-DF2": {"copies_by_their_bonds": {"O to 3 Al": 11, "O to 2 Al": 4, "O to 2 Al and 1 Cu": 1}, "it_rebuilds_the_face": "It moves atoms of the slab by up to about 1.8 Å."}, "search": "The learned potential PET-MAD began 18 scans and 40 guesses with the bonds half made, tried tops in 96 further arrangements of the spectators, and refined the lowest. DFT tried 1 of its lowest paths, and a lower one may exist. Moves between sites, of the spectators too, are taken to be faster than the step.", "known_errors": ["Against 15 barriers of small molecules on Ru, Rh, Ir and NiAl, derived from measurements (three are those of functionals that match molecular beams, one of them RPBE), the mean absolute error was 0.41 eV (46% of the mean size) in rev-vdW-DF2, 0.50 (55%) in r²SCAN+rVV10, 0.35 (39%) in optB88-vdW and 0.16 (18%) in RPBE. On average rev-vdW-DF2 put the 7 from the gas 0.56 eV (77%) too low, the 5 splittings on the surface 0.29 eV (31%) too low and the 3 recombinations 0.28 eV (22%) too high. In rev-vdW-DF2, 29 differences between them of over 0.2 eV (0.87 on average) were 58% off, and 86% had the right sign. So rev-vdW-DF2 missed our pass mark (0.2 eV and 25%, with differences under 50% off and 85% right in sign). RPBE met it. Trends between faces are barely tested. No measured case had a halogen, a precursor or a large ligand, or was on Mo or a silicide.", "In all 26 whole reactions that were checked against tabulated enthalpies (of metal halides, carbonyls and RuO₄), all four methods put the way from the gaseous precursor to the film too far uphill, by a mean 1.6 to 1.9 eV a molecule (47% to 57% of the mean size). Their spread doesn't show this error, and how it's shared among the steps is unknown.", "That check is of clean faces. Among spectators only two values were checked, water's binding among O on Ru and CO's barrier to burning among O on Rh (with 0.44 of a layer, against the measured 0.5), and the mean absolute error was 0.18 eV (20% of the mean size) in rev-vdW-DF2, 0.33 (37%) in r²SCAN+rVV10, 0.18 (21%) in optB88-vdW and 0.27 (30%) in RPBE. These are too few for a pass.", "A lower arrangement may exist. A fragment that is no step's reactant has seldom had such a start.", "Of 161 random states and tops on covered faces, a search twice as long from another seed found one lower by over 0.1 eV for 29 (18%), by 1.12 eV at most, and only a higher one for 25. It found one for 1 of the 2 that had none.", "In 14 random cases with no spin in the narrower cells, VASP's r²SCAN+rVV10 gave the saddles' heights over their two ends within 0.008 eV of this program's on average (1.0% of their mean size), and 0.04 eV at worst."], "outcome": "On the lowest proposed path DFT couldn't converge this step's saddle, so the barrier is only an estimate, which may be too high or too low. The top is no stationary point: DFT relaxed it with its reacting coordinates held where PET-MAD's path was highest, and with springs on any other bond within the adsorbate that was about to part. Its distances from the slab were held too, as a first relaxation slid away from that point or was otherwise unsound. ", "top_above_the_reactants_eV": {"clean": {"r²SCAN+rVV10": 1.46, "optB88-vdW": 1.53, "RPBE": 1.11}}, "top_above_the_products_eV": {"clean": {"r²SCAN+rVV10": 0.5, "optB88-vdW": 0.8, "RPBE": 0.2}}, "reaction_energy_eV": {"covered": {"rev-vdW-DF2": -0.37, "r²SCAN+rVV10": -0.51, "optB88-vdW": -0.3, "RPBE": -0.38, "range": "0.21 eV, 54% of their mean size (0.21 eV without RPBE)", "signs": "agree"}, "clean": {"rev-vdW-DF2": 0.79, "r²SCAN+rVV10": 0.96, "optB88-vdW": 0.73, "RPBE": 0.91}}, "in_rev-vdW-DF2": {"apart": {"Al(acac)(CH3)*": "no bond to the slab; Al to a spectator's O", "Al(acac)*": "Al to 1 Al; Al to a spectator's O (×2)", "CH3*": "C to 1 Al"}, "at_the_top": {"bonds_to_the_slab_Å": {"Al1–Al(s)": [2.79, 2.91, 3.06], "C10–Al(s)": [2.07], "O11–Al(s)": [1.8], "C12–Al(s)": [2.11]}, "own_bonds_Å": {"Al1–C2": 2.03, "C6–C10": 1.53, "Al1–O11": 1.9, "C10–O11": 1.49, "C10–C12": 1.52, "C12–C14": 1.42, "C14–C15": 1.5, "Al1–O19": 1.86, "C14–O19": 1.29}, "bader_charge_e": -0.88, "bader_charges_e": {"Al1": 2.31, "C2": -0.67, "C6": 0.02, "C10": -0.15, "O11": -1.43, "C12": -0.47, "C14": 0.73, "C15": 0.01, "O19": -1.31}, "work_function_eV": {"the_layer_alone": 4.5, "with_it": 3.66}, "wavenumbers_cm-1": "76 104 125 129 139 162 172 193 202 216 220 261 274 279 324 370 435 458 495 534 568 592 599 624 712 749 795 863 918 939 983 993 1014 1080 1117 1190 1202 1342 1351 1370 1398 1406 1414 1424 1427 1428 1475 2866 2890 2941 2943 2971 2995 3001 3003 3039 3046", "to_the_nearest_spectators_Å": ["Al1–O(l) 1.86", "H5–O(l) 2.37", "O11–O(l) 2.86"]}}, "notes": ["Al(acac)(CH3)* is bound differently on the clean face (Al to 3 Al; C to 1 Al; O to 1 Al (×2)), so the two faces' values are of unlike states."], "doubts": ["Some of these results are doubtful; see the notes after them."], "notes_on_the_results": {"doubts": ["Al(acac)(CH3)*, with the layer, moves an atom of the slab by about 1.84 Å, so it doesn't simply lie on the face as that was cut.", "Al(acac)*, with the layer, moves an atom of the slab by about 1.79 Å, so it doesn't simply lie on the face as that was cut.", "Al(acac)* on the clean face moves an atom of the slab by 0.81 Å, so it doesn't simply lie on the face as that was cut.", "CH3*, with the layer, moves an atom of the slab by about 2.04 Å, so it doesn't simply lie on the face as that was cut.", "In rev-vdW-DF2 1 of 2 starts of CH3* didn't stay as they were. The lowest of those moved an atom of the surface by 2.4 Å, 0.11 eV above the given state.", "The top, with the layer, moves an atom of the slab by about 1.72 Å, so it doesn't simply lie on the face as that was cut."]}, "run_times": ["a search for a fragment's layers with the learned potential PET-MAD (120 atoms): 2,505 s on 16 vCPUs (AMD EPYC).", "anneals by molecular dynamics, and relaxations with a learned potential, and not DFT (104 atoms): 102 s on one shared H100.", "relaxations with a learned potential, and not DFT (104 atoms): 1 s on one shared H100.", "rev-vdW-DF2 relaxation of a slab in our DFT code, 5 runs (104 atoms): 111 to 333 s each on 16 vCPUs (AMD EPYC).", "rev-vdW-DF2 single point on a slab in our DFT code, with a search for lower electronic states, 4 runs (104 to 123 atoms): 46 to 604 s each on 16 vCPUs (AMD EPYC, Intel Xeon).", "a search for a fragment's poses with the learned potential PET-MAD (107 atoms): 413 s on 16 vCPUs (AMD EPYC).", "a search for a step's saddles with the learned potential PET-MAD, 2 runs (107 to 123 atoms): 1,621 to 4,983 s each on 16 vCPUs (AMD EPYC, Intel Xeon).", "a search for a fragment's poses among spectators with the learned potential PET-MAD (123 atoms): 1,081 s on 16 vCPUs (AMD EPYC).", "rev-vdW-DF2 search for a saddle and its ends in our DFT code, with the learned potential PET-MAD choosing the steps, 2 runs (123 atoms): 3,120 to 16,311 s each on 16 vCPUs (Intel Xeon).", "r²SCAN+rVV10 single point on a slab in our DFT code, with a search for lower electronic states, 2 runs (104 to 123 atoms): 159 to 374 s each on 16 vCPUs (AMD EPYC, Intel Xeon).", "optB88-vdW single point on a slab in our DFT code, with a search for lower electronic states, 2 runs (104 to 123 atoms): 53 to 75 s each on 16 vCPUs (AMD EPYC).", "RPBE single point on a slab in our DFT code, with a search for lower electronic states, 2 runs (104 to 123 atoms): 34 to 73 s each on 16 vCPUs (AMD EPYC, Intel Xeon).", "rev-vdW-DF2 relaxation of a held top in our DFT code, with the learned potential PET-MAD choosing the steps (123 atoms): 351 s on 16 vCPUs (Intel Xeon).", "rev-vdW-DF2 force constants of an adsorbate by finite differences in our DFT code, 4 runs (123 atoms): 797 to 2,636 s each on 16 vCPUs (AMD EPYC, Intel Xeon)."]}